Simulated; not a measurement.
{"series": "on several surfaces: first MoCl₅ binds at X–H and loses Cl as HCl; and in this step H₂O replaces the grafted group's Cl with OH, releasing HCl", "what_changes": "the surface", "about": "These values are gathered from the members' own records, and the series may have further members that aren't given here. A pair of members is compared in the methods that have both. The methods disagree on it if two put it in opposite orders, each by more than any stated margin, and it's otherwise too close to tell if one is within that margin. Signs are counted likewise. A percentage is null where the mean size is within the margin. Agreement between methods doesn't show that they're right.", "quantities": [{"quantity": "the barrier from the lowest earlier minimum on the surface to the saddle, in eV"}, {"quantity": "the largest rise on the whole way from the reactants to the products, any desorption included, in eV"}, {"quantity": "the saddle's energy from the gas, in eV"}, {"quantity": "the adsorption energy, in eV", "methods_and_checks": [{"for": ["hydroxylated monoclinic HfO₂(-111), with 2.3 terminal OH and 2.3 bridging OH per nm²", "hydroxylated α-Al₂O₃(0001), with 15.3 bridging OH per nm²"], "about": "Plane-wave PAW DFT on slabs in the DFT code, with no zero-point terms. A learned potential proposed the structures, r²SCAN+rVV10 converged them, and any other method is a single point on those. This sort of step missed our check against measurements. Against 4 measured apparent activation energies, of silanes with silica's OH and of water with Al–CH₃, with zero-point terms added, r²SCAN+rVV10 was off by 0.27 eV on average (31% of their mean size), and too low in 2. On the same structures the error was 0.26 eV (30%) in HSE06-D3(BJ), 0.28 eV (33%) in rev-vdW-DF2, 0.48 eV (56%) in RPBE. Of 5 differences over 0.3 eV between those cases, r²SCAN+rVV10 had the right sign in 3, and was off by 0.45 eV (55%) on average. One reference was measured in supercritical CO₂, and one is our slope through two measured rates. No barrier of a metal precursor, or on a nitride, was checked. As a rough test of energies, one molecule's ligand exchanges in r²SCAN+rVV10 released this share of a whole cycle's measured heat, which includes the film's condensation: 72% for Al₂O₃. RPBE has no dispersion term, so can put a state that dispersion binds, as it does a large adsorbed molecule, far too high. The methods' agreement is therefore also counted without it."}, {"for": ["α-cristobalite SiO₂(101) with 4.9 single silanols per nm²"], "about": "Plane-wave PAW DFT on slabs in the DFT code, with no zero-point terms. A learned potential proposed the structures, r²SCAN+rVV10 converged them, and any other method is a single point on those. This sort of step missed our check against measurements. Against 4 measured apparent activation energies, of silanes with silica's OH and of water with Al–CH₃, with zero-point terms added, r²SCAN+rVV10 was off by 0.27 eV on average (31% of their mean size), and too low in 2. On the same structures the error was 0.26 eV (30%) in HSE06-D3(BJ), 0.28 eV (33%) in rev-vdW-DF2, 0.48 eV (56%) in RPBE. Of 5 differences over 0.3 eV between those cases, r²SCAN+rVV10 had the right sign in 3, and was off by 0.45 eV (55%) on average. One reference was measured in supercritical CO₂, and one is our slope through two measured rates. No barrier of a metal precursor, or on a nitride, was checked. As a rough test of energies, one molecule's ligand exchanges in r²SCAN+rVV10 released this share of a whole cycle's measured heat, which includes the film's condensation: 72% for Al₂O₃. RPBE has no dispersion term, so can put a state that dispersion binds, as it does a large adsorbed molecule, far too high. The methods' agreement is therefore also counted without it. A value “on a cluster” is a hybrid's on the slab, corrected to the named method on a cluster that is cut from it, and so isn't independent of that hybrid's."}], "members": [{"member": "hydroxylated monoclinic HfO₂(-111), with 2.3 terminal OH and 2.3 bridging OH per nm²", "note": "Its own record lists a doubt. In its adsorbed state a bond of the surface's own has already changed.", "r²SCAN+rVV10": -1.43, "HSE06-D3(BJ)": -1.39, "rev-vdW-DF2": -1.27, "RPBE": -0.83, "ωB97M-V": -1.32}, {"member": "hydroxylated α-Al₂O₃(0001), with 15.3 bridging OH per nm²", "r²SCAN+rVV10": -0.76, "HSE06-D3(BJ)": -0.7, "rev-vdW-DF2": -0.69, "RPBE": -0.29, "ωB97M-V": -0.72}, {"member": "α-cristobalite SiO₂(101) with 4.9 single silanols per nm²", "note": "Its own record lists a doubt.", "r²SCAN+rVV10": -1.14, "CCSD(T) on a cluster": -1.02, "HSE06-D3(BJ)": -0.98, "rev-vdW-DF2": -0.98, "RPBE": -0.38, "ωB97M-V on a cluster": -1.01}], "agreement": {"margin": 0.03, "all methods but RPBE and CCSD(T) on a cluster and ωB97M-V on a cluster": {"on_each_member's_sign": {"agree": 3, "disagree": 0}, "on_each_pair's_order": {"agree": 3, "disagree": 0}}, "all methods": {"on_each_member's_sign": {"agree": 3, "disagree": 0}, "on_each_pair's_order": {"agree": 3, "disagree": 0}}, "HSE06-D3(BJ) against r²SCAN+rVV10": {"on_each_member's_sign": {"agree": 3, "disagree": 0}, "on_each_pair's_order": {"agree": 3, "disagree": 0}, "mean_difference": 0.0867, "mean_absolute_difference_as_percent_of_the_mean_size": 7.8, "mean_absolute_difference_in_changes_between_members_as_percent_of_their_mean_size": 17.9}, "rev-vdW-DF2 against r²SCAN+rVV10": {"on_each_member's_sign": {"agree": 3, "disagree": 0}, "on_each_pair's_order": {"agree": 3, "disagree": 0}, "mean_difference": 0.13, "mean_absolute_difference_as_percent_of_the_mean_size": 11.7, "mean_absolute_difference_in_changes_between_members_as_percent_of_their_mean_size": 13.4}, "ωB97M-V against r²SCAN+rVV10": {"on_each_member's_sign": {"agree": 2, "disagree": 0}, "on_each_pair's_order": {"agree": 1, "disagree": 0}, "mean_difference": 0.075, "mean_absolute_difference_as_percent_of_the_mean_size": 6.8, "mean_absolute_difference_in_changes_between_members_as_percent_of_their_mean_size": 10.4}, "RPBE against r²SCAN+rVV10": {"on_each_member's_sign": {"agree": 3, "disagree": 0}, "on_each_pair's_order": {"agree": 3, "disagree": 0}, "mean_difference": 0.61, "mean_absolute_difference_as_percent_of_the_mean_size": 55.0, "mean_absolute_difference_in_changes_between_members_as_percent_of_their_mean_size": 43.3}}}, {"quantity": "the reaction energy, in eV", "methods_and_checks": [{"for": ["hydroxylated monoclinic HfO₂(-111), with 2.3 terminal OH and 2.3 bridging OH per nm²", "hydroxylated α-Al₂O₃(0001), with 15.3 bridging OH per nm²"], "about": "Plane-wave PAW DFT on slabs in the DFT code, with no zero-point terms. A learned potential proposed the structures, r²SCAN+rVV10 converged them, and any other method is a single point on those. This sort of step missed our check against measurements. Against 4 measured apparent activation energies, of silanes with silica's OH and of water with Al–CH₃, with zero-point terms added, r²SCAN+rVV10 was off by 0.27 eV on average (31% of their mean size), and too low in 2. On the same structures the error was 0.26 eV (30%) in HSE06-D3(BJ), 0.28 eV (33%) in rev-vdW-DF2, 0.48 eV (56%) in RPBE. Of 5 differences over 0.3 eV between those cases, r²SCAN+rVV10 had the right sign in 3, and was off by 0.45 eV (55%) on average. One reference was measured in supercritical CO₂, and one is our slope through two measured rates. No barrier of a metal precursor, or on a nitride, was checked. As a rough test of energies, one molecule's ligand exchanges in r²SCAN+rVV10 released this share of a whole cycle's measured heat, which includes the film's condensation: 72% for Al₂O₃. RPBE has no dispersion term, so can put a state that dispersion binds, as it does a large adsorbed molecule, far too high. The methods' agreement is therefore also counted without it."}, {"for": ["α-cristobalite SiO₂(101) with 4.9 single silanols per nm²"], "about": "Plane-wave PAW DFT on slabs in the DFT code, with no zero-point terms. A learned potential proposed the structures, r²SCAN+rVV10 converged them, and any other method is a single point on those. This sort of step missed our check against measurements. Against 4 measured apparent activation energies, of silanes with silica's OH and of water with Al–CH₃, with zero-point terms added, r²SCAN+rVV10 was off by 0.27 eV on average (31% of their mean size), and too low in 2. On the same structures the error was 0.26 eV (30%) in HSE06-D3(BJ), 0.28 eV (33%) in rev-vdW-DF2, 0.48 eV (56%) in RPBE. Of 5 differences over 0.3 eV between those cases, r²SCAN+rVV10 had the right sign in 3, and was off by 0.45 eV (55%) on average. One reference was measured in supercritical CO₂, and one is our slope through two measured rates. No barrier of a metal precursor, or on a nitride, was checked. As a rough test of energies, one molecule's ligand exchanges in r²SCAN+rVV10 released this share of a whole cycle's measured heat, which includes the film's condensation: 72% for Al₂O₃. RPBE has no dispersion term, so can put a state that dispersion binds, as it does a large adsorbed molecule, far too high. The methods' agreement is therefore also counted without it. A value “on a cluster” is a hybrid's on the slab, corrected to the named method on a cluster that is cut from it, and so isn't independent of that hybrid's."}], "members": [{"member": "hydroxylated monoclinic HfO₂(-111), with 2.3 terminal OH and 2.3 bridging OH per nm²", "note": "Its own record lists a doubt.", "r²SCAN+rVV10": -0.14, "HSE06-D3(BJ)": 0.0, "rev-vdW-DF2": -0.1, "RPBE": -0.08, "ωB97M-V": -0.13}, {"member": "hydroxylated α-Al₂O₃(0001), with 15.3 bridging OH per nm²", "r²SCAN+rVV10": 0.23, "HSE06-D3(BJ)": 0.35, "rev-vdW-DF2": 0.26, "RPBE": 0.28, "ωB97M-V": 0.26}, {"member": "α-cristobalite SiO₂(101) with 4.9 single silanols per nm²", "note": "Its own record lists a doubt.", "r²SCAN+rVV10": -0.02, "HSE06-D3(BJ)": 0.06, "rev-vdW-DF2": 0.03, "RPBE": 0.14}], "agreement": {"margin": 0.03, "all methods but RPBE": {"on_each_member's_sign": {"agree": 1, "disagree": 0, "too_close_to_tell": 2}, "on_each_pair's_order": {"agree": 3, "disagree": 0}}, "all methods": {"on_each_member's_sign": {"agree": 1, "disagree": 0, "too_close_to_tell": 2}, "on_each_pair's_order": {"agree": 3, "disagree": 0}}, "HSE06-D3(BJ) against r²SCAN+rVV10": {"on_each_member's_sign": {"agree": 1, "disagree": 0, "too_close_to_tell": 2}, "on_each_pair's_order": {"agree": 3, "disagree": 0}, "mean_difference": 0.113, "mean_absolute_difference_as_percent_of_the_mean_size": 87.2, "mean_absolute_difference_in_changes_between_members_as_percent_of_their_mean_size": 16.2}, "rev-vdW-DF2 against r²SCAN+rVV10": {"on_each_member's_sign": {"agree": 2, "disagree": 0, "too_close_to_tell": 1}, "on_each_pair's_order": {"agree": 3, "disagree": 0}, "mean_difference": 0.04, "mean_absolute_difference_as_percent_of_the_mean_size": 30.8, "mean_absolute_difference_in_changes_between_members_as_percent_of_their_mean_size": 5.4}, "ωB97M-V against r²SCAN+rVV10": {"on_each_member's_sign": {"agree": 2, "disagree": 0}, "on_each_pair's_order": {"agree": 1, "disagree": 0}, "mean_difference": 0.02, "mean_absolute_difference_as_percent_of_the_mean_size": 10.8, "mean_absolute_difference_in_changes_between_members_as_percent_of_their_mean_size": 5.4}, "RPBE against r²SCAN+rVV10": {"on_each_member's_sign": {"agree": 2, "disagree": 0, "too_close_to_tell": 1}, "on_each_pair's_order": {"agree": 3, "disagree": 0}, "mean_difference": 0.09, "mean_absolute_difference_as_percent_of_the_mean_size": 69.2, "mean_absolute_difference_in_changes_between_members_as_percent_of_their_mean_size": 29.7}}}]}